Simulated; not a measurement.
{"formula": "PbSe", "space_group": "Fm-3m", "property": "the thermal expansion, the Grüneisen parameter, and the volume and bulk modulus when warm", "method": {"name": "quasi-harmonic phonons, starting from the crystal as relaxed in r²SCAN+rVV10", "program": "The DFT code; the learned potential PET-OMAD; the learned potential PET-MAD; the learned potential PET-OMat", "settings": {"functional": "PBEsol", "axes": false}, "run_in": "PBEsol", "by_quantity": ["bulk modulus: PBEsol, Reuss's bound at 300 K, on the crystal relaxed again in that", "Grüneisen parameter, linear thermal expansion: PBEsol, quasi-harmonic to first order, at 300 K, on the crystal relaxed again in that", "heat capacity: PBEsol, quasi-harmonic to first order, at constant pressure, with the electrons' part, if any, at 300 K, on the crystal relaxed again in that"], "in_general": "Phonons at a few wavevectors are calculated with the crystal pulled and pushed, after relaxing it in the chosen functional. Grüneisen's relation gives the expansion, at the volume of 0 K. Further anharmonicity and magnetic disorder are left out. For 50 simple crystals at 300 K, PBEsol and r²SCAN were typically 5–10% off measurement, and one time in ten a quarter off (Adachi, 2009; Corruccini and Gniewek, 1961; others). The DFT code gives the forces and stresses. Our own scripts take the compliance and the phonons by finite differences, and sum over the modes. Learned potentials, on structures that they relaxed, usually guide the choice of wavevectors and swelling.", "caveats": ["Learned potentials only chose its wavevectors and screened its stability.", "Here the full approximation takes each frequency as a straight line in the strain. In our test on seven cubic crystals, a fifth to a third of its rise over the first-order value came from that simplification.", "This first-order formula was chosen here over the full quasi-harmonic one because it matched measured expansions better, and this crystal may have been among those compared."]}, "caution": "Some of these results are doubtful; see the notes after them.", "structure": {"cell": {"a": 6.14}, "sites": [["Pb", "4a", 0, 0, 0], ["Se", "4b", 0.5, 0.5, 0.5]], "relaxed_in": "r²SCAN+rVV10", "starting_structure": "a measured one from the Crystallography Open Database"}, "values": {"mean_linear_thermal_expansion_at_300_K_by_PBEsol_in_10⁻⁶/K": 19.0, "mean_linear_thermal_expansion_from_300_to_1000_K_by_PBEsol_in_10⁻⁶/K": null, "mean_Grüneisen_parameter_at_300_K_by_PBEsol": 2.11, "thermal_pressure_coefficient_at_300_K_by_PBEsol_in_MPa/K": 3.02, "Reuss_bulk_modulus_at_300_K_by_PBEsol_in_GPa": "50.3 (and 53.6 at 0 K without vibrations)", "heat_capacity_at_constant_pressure_at_300_K_by_PBEsol_in_J/(K·mol_of_atoms)": 25.5, "volume_at_300_K_with_vibrations_by_PBEsol_in_Å³_per_atom": "28.88 (and 28.38 without them)", "mean_linear_thermal_expansion_at_300_K_in_the_full_quasi-harmonic_approximation_by_PBEsol_in_10⁻⁶/K": null, "share_of_the_positive_part_of_the_expansion_at_300_K_that_modes_with_a_negative_Grüneisen_parameter_cancel_by_PBEsol_in_%": 0}, "notes_on_the_results": {"notes": ["Thermal expansion, quasi-harmonic to first order, in the DFT code with PBEsol, after relaxing the crystal again in that method, to 28.38 Å³ per atom. The phonons are frozen waves at 12 special wavevectors, in supercells of up to 12 atoms, with the crystal pulled and pushed by up to 0.8%. The wavevectors were chosen by the learned potentials PET-OMAD and PET-MAD, which give 23.1 and 31.4 × 10⁻⁶/K for the mean coefficient, on structures that the potentials relaxed and DFT didn't. In our tests such a set typically missed a denser one's mean coefficient by 1%, and one time in ten by 4%.", "At 300 K the mean linear coefficient is 19.0 × 10⁻⁶/K. The mean coefficient is 16.9 at 100 K, 18.6 at 200 K, 19.1 at 400 K, 19.2 at 500 K and 19.2 at 700 K. By 1000 K its mean length has changed by over 1.7%, beyond which this first-order theory isn't trusted. At face value, and if the crystal stays solid, it gives 19.3 at 1000 K, 19.3 at 1300 K and an average of 19.2 from 300 to 1000 K, which isn't counted as a result. The modes and the stiffness are kept as at 0 K, so a real crystal's coefficient usually rises further when hot.", "At 300 K the coefficient is the mean Grüneisen parameter, 2.11, times the heat capacity, 1.43 J/(K cm³), over three times the bulk modulus, 53.0 GPa by Reuss's bound, all at the volume that zero-point motion gives at 0 K. The first two multiply to the thermal pressure coefficient, by which the pressure rises at fixed volume: 3.02 MPa/K. The full quasi-harmonic approximation, which lets the crystal soften as it swells, gives 21.9 × 10⁻⁶/K, which differs by over 15%, and so isn't counted as a result. In our test on alkali halides it was, in PBEsol, 30 to 60% above measurement, and in r²SCAN 10 to 25%, while the first-order value was within 10% in both. Here the full approximation takes each frequency as a straight line in the strain. In our test on seven cubic crystals, a fifth to a third of its rise over the first-order value came from that simplification.", "The lowest third of the modes, at 43 cm⁻¹ on average and with 93% of their kinetic energy on Pb, have a Grüneisen parameter of 1.74, and add 5.3 × 10⁻⁶/K to the mean coefficient. For the middle third (51% on Se, and so perhaps on both sides of a gap in the spectrum) those are 2.65 and 8.0, and for the highest (122 cm⁻¹, 92% on Se) 1.95 and 5.8. In our test, a finer set of wavevectors typically moved such a parameter by under 0.1, but by up to 0.4, and a frequency by up to 6%. Modes with a negative Grüneisen parameter cancel under 1% of what the rest adds.", "Zero-point motion changes the static crystal's volume by +0.35%, and warming to 300 K by a further +1.42%, which makes 28.88 Å³ per atom. That takes the bulk modulus from the static crystal's 53.6 GPa to 50.3. The heat capacity at 300 K is 24.6 J/(K·mol of atoms) at constant volume, and 25.5 at constant pressure.", "The calculated modes' frequencies follow, in cm⁻¹ at the volume of 0 K, with each one's Grüneisen parameter under an even pressure in brackets. At q = (1/6, 1/6, 1/6), which stands for 3.7% of the zone: 2 × 28 (3.08), 45 (1.21), 2 × 90 (3.51), 145 (1.32). At L, which stands for 1.9% of the zone: 2 × 55 (2.63), 100 (1.24), 2 × 123 (1.87), 142 (1.31). At q = (1/3, 0, 0), which stands for 3.7% of the zone: 2 × 21 (−0.23), 63 (2.18), 2 × 70 (5.90), 139 (1.19). At q = (1/2, 1/6, 1/6), which stands for 11.1% of the zone: 37 (1.73), 40 (1.91), 71 (1.83), 95 (3.30), 108 (2.56), 137 (1.35). At q = (2/3, 1/3, 1/3), which stands for 14.8% of the zone: 50 (2.44), 52 (2.46), 85 (0.96), 116 (2.16), 118 (2.20), 136 (1.48). At q = (1/2, 1/2, 1/6), which stands for 11.1% of the zone: 45 (1.42), 53 (2.84), 85 (1.62), 106 (2.68), 121 (1.89), 138 (1.36). At q = (1/3, 1/3, 0), which stands for 7.4% of the zone: 30 (−0.24), 44 (3.17), 72 (1.62), 81 (4.73), 112 (2.17), 144 (1.30). At q = (5/6, 1/6, 1/6), which stands for 11.1% of the zone: 40 (1.74), 44 (1.89), 59 (0.54), 93 (3.33), 97 (3.25), 112 (2.26). At X, which stands for 1.9% of the zone: 2 × 33 (0.56), 48 (2.10), 2 × 77 (4.86), 83 (2.56). At q = (2/3, 1/3, 0), which stands for 14.8% of the zone: 39 (0.24), 49 (2.70), 77 (1.29), 84 (4.31), 113 (2.27), 130 (1.55). At q = (5/6, 1/2, 1/6), which stands for 11.1% of the zone: 47 (1.67), 48 (1.90), 74 (1.19), 100 (3.10), 103 (2.70), 129 (1.58). At q = (1, 1/3, 0), which stands for 7.4% of the zone: 40 (0.65), 47 (1.42), 61 (1.74), 84 (4.22), 88 (3.69), 120 (1.91). Here q is in the reciprocal axes of the conventional cell.", "In DFT the crystal is stable at the wavevectors that were calculated, near the volume that zero-point motion gives it, and hasn't been tested elsewhere. It is stable throughout the zone in the learned potentials PET-OMAD, PET-MAD and PET-OMat, on structures that the potentials relaxed and DFT didn't. Left out are defects, melting and other changes of phase, and any anharmonicity beyond the modes' shift with strain."], "on_the_method": {"caveats": ["The wavevectors were chosen by the learned potentials PET-OMAD and PET-MAD, which give 23.1 and 31.4 × 10⁻⁶/K for the mean coefficient, on structures that the potentials relaxed and DFT didn't. In our tests such a set typically missed a denser one's mean coefficient by 1%, and one time in ten by 4%.", "The full quasi-harmonic approximation, which lets the crystal soften as it swells and here, as a simplification, takes each frequency as a straight line in the strain, gives 21.9 × 10⁻⁶/K, which differs by over 15%, and so isn't counted as a result. In our test on alkali halides it was, in PBEsol, 30 to 60% above measurement, and in r²SCAN 10 to 25%, while the first-order value was within 10% in both.", "For the middle third (51% on Se, and so perhaps on both sides of a gap in the spectrum) those are 2.65 and 8.0, and for the highest (122 cm⁻¹, 92% on Se) 1.95 and 5.8. In our test, a finer set of wavevectors typically moved such a parameter by under 0.1, but by up to 0.4, and a frequency by up to 6%."]}}, "run_times": {"this_calculation": ["PBEsol single point, 14 runs: from 1 s (2 atoms, 6×6×6 k-mesh) to 17 s (4 atoms, 500 k-points) on 4 vCPUs (Intel Xeon), summing to 79 s.", "PBEsol single point, 32 runs (12 atoms): from 15 s (144 k-points) to 73 s (180 k-points) on 16 vCPUs (Intel Xeon), summing to 17 min.", "PBEsol relaxation (2 atoms, 7×7×7 k-mesh, 4 steps): 3 s on 4 vCPUs (Intel Xeon).", "The learned potential PET-OMAD, relaxation, and quasi-harmonic phonons in supercells (2-atom unit cell): 31 s on 4 vCPUs (AMD EPYC).", "The learned potential PET-MAD, relaxation, and quasi-harmonic phonons in supercells (2-atom unit cell): 37 s on 4 vCPUs (AMD EPYC).", "The learned potential PET-OMat, relaxation, and quasi-harmonic phonons in supercells (2-atom unit cell): 32 s on 4 vCPUs (AMD EPYC).", "Together these used 4.7 vCPU-hours."]}}